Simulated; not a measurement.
{"formula": "SrCdAsI", "space_group": "R-3m", "property": "orbital make-up of the electronic states", "method": {"name": "r²SCAN+rVV10, with Löwdin's projections of the states", "program": "our DFT code", "known_error": "In our tests on 61 crystals, our DFT code and VASP agreed within 0.05 eV on a centre and 1 point on a share nine times in ten, but another choice of orbitals often changes a share by 10 to 60% of itself, and typically moves a centre by 0.1 eV, or by 0.3 for an early metal's d and 0.7 for a metal's p."}, "notes": ["Our DFT code projects the states on free atoms' orbitals, made orthogonal by Löwdin's method, and our own script averages over energy, so counts and shares are approximate.", "A shell's centre is the mean energy of the middle 80% of its filled states, over all its element's atoms, and its marks are the means around their 10% and 90% points. Its count includes its share of the bonds, so a formally empty shell has one too.", "In our tests against measurement (in arXiv:1505.05245 and arXiv:2007.11150), r²SCAN put the d states of Zn and Cd 1.6 to 3.2 eV too high.", "Energies are from the valence-band top, and states are counted down to −17 eV. A shell may have gaps between its marks, so its centre is a mean and needn't be a level. Weight in a distant band can pull a mark far out, and the centre too.", "The shares of the highest filled and the lowest empty state are means over any states that are degenerate with them. Those within 0.3 eV can differ, since a flatter band nearby can outweigh that state.", "The empty d shell of Sr is projected on for the shares, and not for the counts.", "The d shell of Sr is wide enough to take in part of the neighbours' states, so its weight in the filled states can be too high.", "These states are calculated without spin–orbit coupling, which would split I 5p.", "The remaining notes are on the crystal's structure and ground state.", "With spin–orbit coupling a gap in r²SCAN+rVV10 is usually too narrow, so it needn't be nearer the real one than the gap without."], "caution": "Some of these results are doubtful; see the notes after them.", "values": {"filled_shells": {"Cd 4d": {"electrons_per_atom": 10.0, "centre_eV": -8.5, "lower_mark_eV": -8.9, "upper_mark_eV": -8.1}, "As 4s": {"electrons_per_atom": 1.8, "centre_eV": -10.23, "lower_mark_eV": -10.9, "upper_mark_eV": -6.5}, "As 4p": {"electrons_per_atom": 4.8, "centre_eV": -1.9, "lower_mark_eV": -4.3, "upper_mark_eV": -0.6}, "I 5p": {"electrons_per_atom": 5.7, "centre_eV": -2.29, "lower_mark_eV": -3.1, "upper_mark_eV": -1.7}}, "shares_within_0.3_eV_of_the_valence_band_top_percent": {"As 4p": 78, "Sr 4d": 8, "I 5p": 8, "Cd 4d": 3, "the rest": 3}, "shares_within_0.3_eV_of_the_conduction_band_bottom_percent": {"As 4s": 13, "As 4p": 6, "Sr 4d": 5, "the rest": 75}, "shares_of_the_highest_filled_state_percent": {"As 4p": 80, "Sr 4d": 8, "I 5p": 7, "Cd 4d": 4, "the rest": 2}, "shares_of_the_lowest_empty_state_percent": {"As 4s": 14, "Sr 4d": 3, "the rest": 82}}, "structure": {"cell": {"a": 4.51, "c": 43.893}, "sites": [["Sr", "6c", 0, 0, 0.0838], ["Cd", "6c", 0, 0, 0.3111], ["As", "6c", 0, 0, 0.3751], ["I", "6c", 0, 0, 0.2056]], "relaxed_in": "r²SCAN+rVV10", "starting_structure": "a calculated one from the Alexandria database"}, "ground_state": {"method": "r²SCAN+rVV10", "program": "our DFT code", "energy_above_hull_meV_per_atom": 18, "magnetic_order": "none"}, "notes_on_the_results": {"notes": ["The rest of the states lies in shells that aren't named, such as most elements' outer s, or in no orbital, as between the atoms. At the conduction-band bottom it is so large that the named shells are a poor description. Most metals' empty p shells aren't projected on, so their neighbours' counts and shares take in part of that weight.", "The remaining notes are on the crystal's structure and ground state.", "At its size, the gap in r²SCAN+rVV10 is typically 20 to 40% too narrow, by our tests, and can be under half the real one."]}, "run_times": {"this_property": ["Our DFT code, r²SCAN+rVV10 single point with density of states, 2 runs (8 atoms, 7×7×7 k-mesh, 14×14×14 k-mesh for the density of states): 39 to 47 s each on 16 vCPUs (Intel Xeon).", "Of these, the runs added for the analysis of the shells (methods run: r²SCAN+rVV10) used 13 vCPU-minutes.", "Of these, the runs added for the analysis of the band edges (methods run: r²SCAN+rVV10) used 10 vCPU-minutes.", "A calculation may also rest on runs that weren't added for it."]}}